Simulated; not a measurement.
{"formula": "Ca3In11", "space_group": "Immm", "property": "plasma frequency and Fermi velocity", "method": {"name": "r²SCAN", "program": "The DFT code and BoltzTraP2 26.3.1", "known_error": "In our tests on 28 metals, its plasma frequencies missed the measured ones by 13% in the median and were mostly too high, most of all in the magnets Fe and FeSn, at 1.7 and 2.6 times the measured."}, "notes": ["BoltzTraP2 interpolated the bands from 5040 irreducible k-points. The sums over the Fermi surface are at 300 K, without spin–orbit coupling. The plasma frequency is Drude's, unscreened. All electrons are taken to have one mean free path λ, which isn't calculated. Correlations that make electrons heavier are left out."], "structure": {"cell": {"a": 4.77, "b": 11.469, "c": 13.849}, "sites": [["Ca", "2a", 0, 0, 0], ["Ca", "4i", 0, 0, 0.3091], ["In", "2d", 0.5, 0, 0.5], ["In", "4h", 0, 0.1897, 0.5], ["In", "8l", 0, 0.2787, 0.149], ["In", "8l", 0, 0.3766, 0.3469]], "relaxed_in": "r²SCAN", "starting_structure": "a calculated one from the Alexandria database"}, "values": {"plasma_frequency_eV": 4.5, "rms_fermi_velocity_1e5_m_per_s": 7.57, "resistivity_times_mean_free_path_1e-16_ohm_m2": 20.0, "lowest_plasma_frequency_eV": 4.28, "highest_plasma_frequency_eV": 4.82, "resistivity_times_mean_free_path_along_best_axis_1e-16_ohm_m2": 17.3, "resistivity_times_mean_free_path_along_worst_axis_1e-16_ohm_m2": 22.4}, "ground_state": {"method": "r²SCAN", "program": "dft", "energy_above_hull_meV_per_atom": 41, "magnetic_order": "none"}, "notes_on_the_results": {"notes": ["The plasma frequency is 4.82 eV along a, 4.38 along b and 4.28 along c, with a root mean square of 4.50. On their own k-mesh, these sums have 0.37 states per eV and atom at the Fermi level.", "The resistivity times λ is 17.3 × 10⁻¹⁶ Ω m² along a, 21.0 along b and 22.4 along c, with a harmonic mean of 20.0."]}, "run_times": {"this_property": ["r²SCAN single point with band energies, 13 runs (14 atoms, 135 k-points): from 14 s (bands at 44 k-points) to 2.7 min (bands at 1,781 k-points) on 16 vCPUs, summing to 16 min.", "BoltzTraP2, band interpolation and Boltzmann transport, 5 runs (14 atoms): from 5 s (7 bands, 44 irreducible k-points) to 24 s (8 bands, 1,781 irreducible k-points) on 4 vCPUs (Intel Xeon), summing to 51 s.", "BoltzTraP2, band interpolation and Boltzmann transport (14 atoms, 8 bands, 5,040 irreducible k-points): 76 s on 32 vCPUs (AMD EPYC).", "Together these used 4.9 vCPU-hours."]}}